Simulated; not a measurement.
{"material": "amorphous SiO₂/largely crystalline HfO₂ with an oxide layer of 75% Lu and 25% Sr", "family": "dipole layers between amorphous silica and largely crystalline hafnia", "design": {"dopant": "Lu", "codopant": "Sr", "share": 25}, "added_cations_1e14_per_cm2": {"Lu": 5.44, "Sr": 1.81}, "method": "Learned potentials made this structure. NEP89 quenched the two films, and PET-MAD relaxed them, and then, with every mass set to 25 u, melted the middle of the stack at 5000 K, held it at 3200 K for 4.5 ps, cooled it to 1400 K in 9 ps and then to 100 K, and relaxed it. r²SCAN at 500 eV (PAW, Γ point, dipole correction) then relaxed it for up to 12 steps, towards 0.12 eV/Å. Atoms tagged 0 stayed where the potentials put them, and those tagged 2 moved as one body. The undoped stacks' and crystalline oxides' values were calculated beforehand in the DFT code, with the same PAW files. A threshold shift is the vacuum step of a blank, which is the same stack with a layer of HfO₂, less this stack's.", "check_against_measurements": "This method missed its check: for six elements, differences between mean shifts were 0.32 V off, where 0.25 was allowed and predicting no change gives 0.44. That supports a large change's direction, and not its size. The other quantities are unchecked. No measured shift was compared for Lu. Measured with Sr alone, in other stacks: the most negative of five caps of unknown dose (Kirsch et al., Applied Physics Letters, 2008), whose shifts were 0.25 to 0.6 V in size (Sivasubramani et al., VLSI Symposium 2007).", "limits": "There is no silicon channel, gate metal or fixed charge, and the layer was put at the interface by hand. The potentials have no explicit long-range electrostatics. PET-MAD's energies favour large dipoles more than r²SCAN's do, so it probably exaggerates differences between layers. The slab's free faces can set its gap. The melt's height is fixed by an assumed volume for each oxide, which the added thickness mostly repeats.", "note": "This is one small glass. Its step scatters from glass to glass by 0.6 to 1.2 V, depending on the layer, so only the mean of many is a prediction. A state's shares are as the DFT code divides it among the atoms, and another division would give other shares.", "zero_of_the_shifts": "The blank only adds HfO₂ to HfO₂, which should shift nothing, yet its vacuum step lies 0.26 ± 0.05 V from that of the stack with no layer, for an unknown cause. So the zero of these shifts is unsure by about that much, and those from the blank were mostly more negative than the measured ones.", "threshold_shift_of_all_cells_V": {"mean": -0.418, "standard_error": 0.079, "cells": 126, "mean_from_the_stack_with_no_layer": -0.154}, "r2SCAN": {"vacuum_step_hafnia_less_silica_eV": -0.375, "slab_gap_eV": 4.073, "highest_filled_state_shares": {"O": 0.9, "Si": 0.0, "Hf": 0.04, "Lu": 0.06, "Sr": 0.0}, "lowest_empty_state_shares": {"O": 0.62, "Si": 0.09, "Hf": 0.16, "Lu": 0.09, "Sr": 0.03}, "threshold_shift_V": -0.915, "largest_force_left_eV_per_angstrom": 0.118, "dopants": {"Lu": {"effective_coordination_number": 5.21, "oxygen_bond_angstrom": 2.198, "share_of_its_oxygens_on_Si": 0.52, "share_of_its_oxygens_on_Hf": 0.63}, "Sr": {"effective_coordination_number": 4.83, "oxygen_bond_angstrom": 2.529, "share_of_its_oxygens_on_Si": 0.64, "share_of_its_oxygens_on_Hf": 0.64}}, "Si_O_Si_bridges": 40, "oxygens_on_one_Si": 16, "O_O_bonds": 0}, "structure_from_the_learned_potentials": {"cell_angstrom": [10.5, 10.5, 29.0], "elements": "O O O Si O Si Si Si Si O O O Si O O Si O O Si O Si O O Si O Si O Si O Si O O O O O Si O O Si O Si O O O O O O Si O O O O O O O Si O Si Si Si Si O Si O O O O O Si O O O O Hf O Hf Hf O O O O O O O O O Hf Hf O O O Hf O Hf O O O O Hf O Hf O O O Hf O Hf Hf O O O O Hf Hf Hf O Hf Hf O Hf O O O Hf Hf Hf O O O Hf O Hf O O O O O O O O Hf O O O Lu O O O O Lu Lu O Lu O Sr Lu Sr O O O O O Lu", "tags": "1010011110010111110000110000100011111101010100100001000111101011010101002212212212222111212111222221221121112122122111121111221212211121211112221111111111111111111", "positions_angstrom": [[3.078, 5.684, 9.8], [8.64, 5.703, 7.552], [1.952, 9.885, 9.428], [5.654, 4.928, 6.742], [6.681, 10.021, 8.852], [5.716, 0.761, 9.079], [9.182, 7.904, 14.236], [3.299, 9.336, 13.456], [1.746, 4.909, 9.241], [6.353, 4.644, 8.188], [8.553, 8.902, 7.434], [1.765, 1.95, 15.659], [1.719, 0.686, 8.533], [7.678, 1.75, 12.486], [6.703, 6.198, 11.415], [9.027, 2.759, 12.669], [4.329, 0.143, 9.646], [9.936, 2.297, 11.401], [2.967, 1.622, 5.964], [2.766, 3.223, 5.653], [8.082, 9.222, 8.931], [2.188, 3.916, 8.022], [7.744, 7.735, 9.544], [2.204, 4.737, 17.13], [8.873, 7.211, 5.405], [7.969, 4.474, 8.399], [9.904, 9.843, 5.393], [2.728, 4.519, 6.606], [7.896, 7.038, 13.817], [0.227, 0.651, 5.934], [0.451, 7.987, 6.774], [4.494, 1.259, 5.47], [6.146, 3.774, 11.585], [8.961, 9.952, 10.058], [8.226, 4.515, 9.971], [3.615, 7.138, 9.284], [1.41, 1.797, 9.695], [6.337, 8.676, 11.579], [8.563, 2.838, 6.011], [9.212, 9.315, 13.435], [8.208, 5.837, 5.981], [6.365, 1.53, 10.349], [2.876, 1.287, 7.558], [3.098, 10.153, 11.996], [8.455, 3.114, 7.625], [5.592, 3.574, 5.877], [9.064, 8.095, 15.918], [9.53, 8.482, 6.22], [0.432, 0.506, 7.549], [6.58, 5.996, 5.934], [1.726, 0.815, 5.272], [3.351, 8.16, 10.498], [4.114, 5.325, 6.868], [0.811, 6.047, 8.56], [7.326, 1.817, 5.596], [6.437, 7.485, 10.435], [1.9, 2.604, 12.291], [0.986, 2.641, 10.999], [3.216, 9.76, 10.438], [1.43, 6.865, 7.308], [6.15, 2.185, 11.831], [1.761, 5.754, 6.157], [7.41, 4.746, 11.361], [1.01, 4.221, 10.482], [8.563, 4.352, 5.325], [2.236, 10.089, 14.365], [5.712, 1.647, 7.709], [5.25, 7.162, 9.335], [5.797, 2.002, 6.138], [8.494, 4.304, 12.496], [2.737, 7.598, 7.939], [9.898, 2.016, 5.63], [8.105, 3.064, 21.915], [9.579, 10.063, 23.3], [1.474, 10.45, 17.666], [9.581, 3.063, 23.3], [1.742, 8.313, 22.196], [7.006, 8.178, 20.118], [0.375, 4.811, 23.667], [2.855, 6.563, 21.912], [6.54, 2.875, 18.154], [5.576, 6.565, 21.718], [8.434, 1.314, 23.728], [3.182, 4.813, 23.726], [8.103, 6.566, 21.916], [0.127, 7.1, 14.347], [7.917, 1.242, 17.918], [0.098, 6.649, 16.405], [0.374, 8.314, 23.67], [4.48, 8.278, 19.471], [5.575, 10.063, 21.719], [5.178, 10.175, 19.415], [6.236, 8.337, 15.658], [0.655, 6.512, 19.612], [0.328, 3.062, 21.712], [5.623, 1.313, 23.675], [2.857, 3.063, 21.911], [8.434, 8.315, 23.728], [4.329, 3.062, 23.302], [9.174, 10.238, 18.837], [6.992, 1.314, 22.204], [3.181, 1.314, 23.725], [4.178, 10.194, 17.402], [1.729, 6.163, 17.803], [6.994, 4.814, 22.202], [9.314, 5.216, 16.582], [5.521, 6.614, 19.628], [0.567, 10.1, 19.391], [0.326, 10.062, 21.713], [6.617, 9.971, 18.019], [0.326, 6.564, 21.713], [8.435, 4.816, 23.727], [5.048, 3.908, 15.553], [6.99, 8.315, 22.205], [1.744, 4.812, 22.196], [1.178, 1.418, 20.004], [5.282, 3.109, 19.668], [2.946, 1.288, 17.257], [6.908, 4.745, 20.06], [4.326, 10.063, 23.303], [3.746, 4.385, 16.961], [9.757, 2.525, 14.043], [4.442, 4.916, 19.494], [7.888, 4.494, 18.288], [1.743, 1.314, 22.196], [9.579, 6.564, 23.299], [1.409, 8.367, 20.078], [5.623, 4.813, 23.672], [4.8, 9.744, 14.047], [4.326, 6.562, 23.302], [5.578, 3.062, 21.718], [5.613, 10.24, 15.97], [5.437, 5.802, 14.738], [9.678, 5.154, 19.305], [3.181, 8.313, 23.724], [4.016, 1.586, 19.102], [0.374, 1.314, 23.667], [6.562, 1.204, 20.067], [1.41, 3.461, 17.828], [8.969, 2.812, 18.941], [0.288, 3.278, 19.622], [2.854, 10.064, 21.912], [8.103, 10.064, 21.915], [5.622, 8.313, 23.677], [8.076, 8.408, 18.358], [7.172, 0.884, 16.046], [4.453, 1.768, 15.806], [1.589, 4.787, 20.146], [6.982, 6.475, 18.027], [8.026, 10.092, 11.863], [10.484, 3.175, 15.888], [5.025, 1.638, 12.739], [3.149, 1.796, 13.814], [1.419, 5.025, 15.689], [2.309, 5.5, 13.298], [7.21, 6.34, 15.811], [0.122, 10.492, 15.41], [9.549, 1.621, 16.815], [3.753, 3.827, 14.079], [3.436, 7.725, 13.32], [10.136, 7.62, 18.194], [6.941, 4.319, 16.294], [5.652, 7.67, 13.664]]}, "structure_after_r2SCAN": {"cell_angstrom": [10.5, 10.5, 29.0], "elements": "O O O Si O Si Si Si Si O O O Si O O Si O O Si O Si O O Si O Si O Si O Si O O O O O Si O O Si O Si O O O O O O Si O O O O O O O Si O Si Si Si Si O Si O O O O O Si O O O O Hf O Hf Hf O O O O O O O O O Hf Hf O O O Hf O Hf O O O O Hf O Hf O O O Hf O Hf Hf O O O O Hf Hf Hf O Hf Hf O Hf O O O Hf Hf Hf O O O Hf O Hf O O O O O O O O Hf O O O Lu O O O O Lu Lu O Lu O Sr Lu Sr O O O O O Lu", "tags": "1010011110010111110000110000100011111101010100100001000111101011010101002212212212222111212111222221221121112122122111121111221212211121211112221111111111111111111", "positions_angstrom": [[3.081, 5.696, 9.798], [8.64, 5.703, 7.552], [1.972, 9.865, 9.382], [5.654, 4.928, 6.742], [6.681, 10.021, 8.852], [5.716, 0.76, 9.07], [9.158, 8.0, 14.03], [3.142, 9.381, 13.433], [1.75, 4.915, 9.237], [6.353, 4.644, 8.188], [8.553, 8.902, 7.434], [1.714, 2.091, 15.517], [1.719, 0.686, 8.533], [7.615, 1.807, 12.454], [6.63, 6.21, 11.348], [8.967, 2.794, 12.605], [4.336, 0.168, 9.667], [9.857, 2.362, 11.312], [2.967, 1.622, 5.964], [2.766, 3.223, 5.653], [8.082, 9.222, 8.931], [2.188, 3.916, 8.022], [7.743, 7.744, 9.548], [2.175, 4.878, 16.972], [8.873, 7.211, 5.405], [7.969, 4.474, 8.399], [9.904, 9.843, 5.393], [2.728, 4.519, 6.606], [7.832, 7.179, 13.632], [0.227, 0.651, 5.934], [0.451, 7.987, 6.774], [4.494, 1.259, 5.47], [6.089, 3.793, 11.493], [8.975, 9.975, 10.019], [8.222, 4.54, 9.968], [3.619, 7.149, 9.271], [1.39, 1.783, 9.695], [6.251, 8.708, 11.506], [8.563, 2.838, 6.011], [9.192, 9.43, 13.266], [8.208, 5.837, 5.981], [6.422, 1.546, 10.292], [2.876, 1.287, 7.558], [2.984, 10.182, 11.959], [8.455, 3.114, 7.625], [5.592, 3.574, 5.877], [9.056, 8.225, 15.702], [9.53, 8.482, 6.22], [0.432, 0.506, 7.549], [6.58, 5.996, 5.934], [1.726, 0.815, 5.272], [3.386, 8.172, 10.491], [4.114, 5.325, 6.868], [0.811, 6.047, 8.56], [7.326, 1.817, 5.596], [6.401, 7.508, 10.391], [1.816, 2.62, 12.281], [0.932, 2.651, 10.974], [3.21, 9.769, 10.428], [1.43, 6.865, 7.308], [6.113, 2.21, 11.753], [1.761, 5.754, 6.157], [7.355, 4.775, 11.327], [1.006, 4.228, 10.464], [8.563, 4.352, 5.325], [2.06, 10.128, 14.314], [5.712, 1.647, 7.709], [5.248, 7.182, 9.256], [5.797, 2.002, 6.138], [8.412, 4.337, 12.489], [2.737, 7.598, 7.939], [9.898, 2.016, 5.63], [8.017, 3.236, 21.715], [9.49, 10.235, 23.1], [1.371, 10.599, 17.507], [9.492, 3.235, 23.1], [1.653, 8.485, 21.997], [6.98, 8.306, 19.906], [0.286, 4.983, 23.468], [2.766, 6.735, 21.712], [6.417, 3.078, 17.933], [5.487, 6.737, 21.518], [8.345, 1.487, 23.528], [3.094, 4.985, 23.526], [8.015, 6.738, 21.716], [0.062, 7.145, 14.118], [7.825, 1.424, 17.788], [0.091, 6.799, 16.208], [0.286, 8.486, 23.47], [4.426, 8.444, 19.315], [5.486, 10.236, 21.519], [5.077, 10.353, 19.26], [6.248, 8.482, 15.553], [0.583, 6.676, 19.412], [0.24, 3.235, 21.512], [5.534, 1.485, 23.475], [2.768, 3.236, 21.712], [8.346, 8.488, 23.529], [4.24, 3.234, 23.102], [9.079, 10.381, 18.624], [6.903, 1.487, 22.004], [3.093, 1.486, 23.525], [4.081, 10.326, 17.303], [1.69, 6.307, 17.629], [6.905, 4.986, 22.002], [9.308, 5.368, 16.407], [5.471, 6.783, 19.431], [0.458, 10.258, 19.217], [0.237, 10.234, 21.513], [6.519, 10.152, 17.864], [0.238, 6.736, 21.513], [8.346, 4.988, 23.528], [5.062, 3.983, 15.447], [6.901, 8.487, 22.005], [1.655, 4.984, 21.997], [1.098, 1.576, 19.809], [5.188, 3.308, 19.473], [2.846, 1.423, 17.131], [6.827, 4.919, 19.868], [4.237, 10.235, 23.103], [3.708, 4.477, 16.806], [9.72, 2.502, 13.949], [4.36, 5.114, 19.302], [7.852, 4.644, 18.126], [1.654, 1.486, 21.996], [9.491, 6.736, 23.1], [1.318, 8.535, 19.882], [5.535, 4.985, 23.472], [4.624, 9.835, 14.028], [4.238, 6.734, 23.102], [5.489, 3.235, 21.518], [5.557, 10.374, 15.89], [5.369, 5.924, 14.657], [9.611, 5.296, 19.116], [3.093, 8.485, 23.524], [3.916, 1.78, 18.946], [0.285, 1.486, 23.468], [6.477, 1.394, 19.859], [1.361, 3.609, 17.659], [8.83, 2.961, 18.881], [0.204, 3.434, 19.433], [2.765, 10.236, 21.713], [8.014, 10.236, 21.716], [5.533, 8.485, 23.477], [7.984, 8.555, 18.096], [7.137, 1.01, 15.888], [4.407, 1.847, 15.704], [1.502, 4.945, 19.953], [6.916, 6.588, 17.808], [7.927, 10.16, 11.766], [10.442, 3.354, 15.726], [4.962, 1.59, 12.567], [3.137, 1.822, 13.747], [1.416, 5.155, 15.515], [2.358, 5.515, 13.177], [7.224, 6.417, 15.626], [-0.063, 10.68, 15.28], [9.484, 1.876, 16.738], [3.852, 3.838, 13.912], [3.328, 7.782, 13.287], [10.055, 7.749, 17.985], [7.004, 4.378, 16.017], [5.549, 7.796, 13.623]]}, "run_times": ["melt and quench of 2 cells with the learned potential PET-MAD, 64 runs (163 atoms): 2,035 to 5,457 s each on 4 vCPUs (AMD EPYC, Intel Xeon).", "r²SCAN relaxation, 127 runs (163 atoms): 138 to 1,285 s each on 16 vCPUs (AMD EPYC, Intel Xeon).", "HSE06 single point, 4 runs (163 atoms): 678 to 1,212 s each on 16 vCPUs (Intel Xeon)."]}